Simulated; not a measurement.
{"material": "P6₃/m Si₃N₄(0001) on Im-3m Mo(111)", "what": "A dielectric film's permittivity, and the inverse capacitance of its ideal interface, calculated in r²SCAN+rVV10", "check_against_measurements": "The interface capacitance from this method failed its check against measurements, so it is only an ideal, abrupt interface's and shouldn't be taken for a real device's. On six measured capacitors it did worse than guessing, being about 60 m²/F too low for two of amorphous Al₂O₃, for which sapphire stood in, and from 7 too low to 9 too high for the others. The permittivities were far better than guessing, but also missed the bars that were set beforehand: the static one through a few crystals with soft modes, and the electronic one narrowly.", "cell": {"method": "Both lattices are from r²SCAN+rVV10 in VASP, and the electrode is strained to fit the film. This is the pair's smallest fit, whose faces needn't be those that would grow. The learned potential PET-MAD, with D3's dispersion, relaxed 32 placings and chose the endings and how the two lie. r²SCAN+rVV10 in our DFT code then relaxed the stack to 0.01 eV/Å, within any symmetry that it nearly had, and with the electrode's last 3 Å held where that potential left it. The DFT runs have no spin. It wasn't searched for unstable modes, and nothing tests whether the two would react.", "film": {"bulk_lattice_lengths_A": [7.597, 7.597, 2.903], "atoms": 105, "thickness_between_outer_atoms_A": 20.6, "plane_at_the_interface_before_relaxing": "3 Si and 4 N"}, "electrode": {"bulk_lattice_lengths_A": [3.149, 3.149, 3.149], "atoms": 33, "thickness_between_outer_atoms_A": 8.9, "plane_at_the_interface_before_relaxing": "3 Mo", "strain_in_the_plane": "−1.5% and −1.5%"}, "shortest_distance_across": "1.90 Å, from the electrode's Mo to the film's N"}, "definitions": "The permittivity is along the film's normal. For a film of thickness t, 1/C per area is t/(ε ε₀) plus this one interface's inverse capacitance, and a capacitor's other interface adds its own. t counts from where the film would begin if all its atoms had the density of its middle, and each Å by which that plane is moved into the film adds 11.29/ε m²/F. A negative value only means that the film acts thinner than t. The added oxide thickness is the same quantity in Å of SiO₂. The electrode's imperfect screening is included. A small part of that, the Fermi level's rise within its bands, was worked out from its levels outside the program. Here t counts from 1.08 Å above the electrode's highest atom. Our DFT code's own output counts t from the input's dielectric_boundary, midway between the two sides, and lacks that small part, so it prints another value.", "with_relaxed_ions": {"method": "r²SCAN+rVV10, on 4×4 k-points with 0.15 eV of Gaussian smearing. A charged sheet over the film draws in 3×10¹² electrons per cm², and the values come from a straight line through the potential's change in the film. The ions relax in its field, at 0 K, with the film free along its normal and in shear but clamped in its plane. Constant forces cancel those that the first relaxation left.", "program": "Our DFT code (PAW, 500 eV)", "known_error": "The permittivity was a median of 4% from measurements at room temperature, on 39 crystals, but four of the five measured above 30 came out 18 to 110% too high. The inverse capacitance failed its check, and in trials on about 40 stacks a thicker film, a tighter relaxation or an electrode's finer k-mesh moved it by up to 0.8 m²/F, but for one that then fell into another structure.", "errors_from_the_lines_bend_and_any_leak_alone": {"permittivity": 0.02, "inverse_capacitance_m2_per_F": 0.04}, "static_permittivity": 7.78, "inverse_interface_capacitance_m2_per_F": -0.6, "added_oxide_thickness_A": -0.2}, "with_frozen_ions": {"method": "r²SCAN+rVV10, on 4×4 k-points with 0.15 eV of Gaussian smearing. A charged sheet over the film draws in 3×10¹² electrons per cm², and the values come from a straight line through the potential's change in the film. The ions are frozen.", "program": "Our DFT code (PAW, 500 eV)", "known_error": "The permittivity was 5% too high on average, against 36 measured crystals. This inverse capacitance wasn't compared with measurements. A k-mesh twice as fine moved it by up to 0.3 m²/F on ten electrodes. VASP repeated it within 0.5 on five of the six stacks that had a value in both codes.", "errors_from_the_lines_bend_and_any_leak_alone": {"permittivity": 0.02, "inverse_capacitance_m2_per_F": 0.1}, "electronic_permittivity": 4.1, "inverse_interface_capacitance_m2_per_F": -1.6, "added_oxide_thickness_A": -0.6}, "bulk_crystal": {"method": "The dielectric response of the film's bulk crystal in r²SCAN+rVV10, along the film's normal, at 0 K and in a fixed cell", "program": "our DFT code", "known_error": "Against measurements, the electronic value was 5% too high on average (41 crystals). The static one was a median of 5% off (43), but up to 60% too high where a mode is soft, and over three times too high in rutile.", "pressure_at_this_lattice_GPa": 0.1, "static_permittivity": 7.77, "electronic_permittivity": 4.09}, "structure": {"about": "As relaxed above. The first 105 atoms are the film's.", "cell_in_the_plane_A": [[7.597, 0.0], [-3.799, 6.579]], "symbols": "Si Si Si N N N N Si Si Si N N N N Si Si Si N N N N Si Si Si N N N N Si Si Si N N N N Si Si Si N N N N Si Si Si N N N N Si Si Si N N N N Si Si Si N N N N Si Si Si N N N N Si Si Si N N N N Si Si Si N N N N Si Si Si N N N N Si Si Si N N N N Si Si Si N N N N Mo Mo Mo Mo Mo Mo Mo Mo Mo Mo Mo Mo Mo Mo Mo Mo Mo Mo Mo Mo Mo Mo Mo Mo Mo Mo Mo Mo Mo Mo Mo Mo Mo", "positions_A": "0.03 2.71 36.79; -1.47 5.20 36.79; 1.44 5.25 36.79; 0.00 4.39 37.25; 1.40 1.93 37.04; 4.77 4.40 37.04; 5.23 0.25 37.04; 3.98 3.91 35.64; 5.19 1.18 35.64; 2.22 1.50 35.64; 3.80 2.20 35.60; 2.35 4.56 35.54; -1.03 2.27 35.54; -1.32 6.34 35.54; -0.18 2.66 34.06; -1.41 5.41 34.06; 1.59 5.10 34.06; 0.00 4.39 34.12; 1.38 1.92 34.12; 4.77 4.43 34.12; 5.25 0.24 34.12; 4.00 3.91 32.66; 5.18 1.16 32.66; 2.21 1.51 32.66; 3.80 2.20 32.65; 2.41 4.61 32.63; -1.01 2.19 32.63; -1.40 6.37 32.63; -0.20 2.67 31.18; -1.38 5.42 31.18; 1.59 5.07 31.18; 0.00 4.39 31.19; 1.38 1.97 31.20; 4.81 4.41 31.20; 5.21 0.21 31.20; 4.01 3.91 29.74; 5.18 1.16 29.74; 2.21 1.52 29.74; 3.80 2.20 29.74; 2.43 4.61 29.73; -1.02 2.18 29.73; -1.41 6.38 29.73; -0.21 2.67 28.28; -1.38 5.43 28.28; 1.59 5.06 28.28; 0.00 4.39 28.28; 1.37 1.97 28.29; 4.82 4.41 28.29; 5.21 0.21 28.29; 4.01 3.91 26.84; 5.18 1.15 26.84; 2.21 1.52 26.84; 3.80 2.20 26.83; 2.43 4.61 26.83; -1.02 2.18 26.83; -1.41 6.38 26.83; -0.21 2.67 25.38; -1.38 5.43 25.38; 1.59 5.06 25.38; 0.00 4.39 25.38; 1.37 1.97 25.38; 4.82 4.41 25.38; 5.21 0.21 25.38; 4.01 3.91 23.93; 5.18 1.16 23.93; 2.21 1.52 23.93; 3.80 2.20 23.93; 2.43 4.61 23.93; -1.02 2.18 23.93; -1.41 6.38 23.93; -0.21 2.67 22.48; -1.38 5.43 22.48; 1.59 5.06 22.48; 0.00 4.39 22.47; 1.38 1.97 22.48; 4.82 4.41 22.48; 5.20 0.21 22.48; 4.01 3.91 21.03; 5.18 1.15 21.03; 2.21 1.52 21.03; 3.80 2.20 21.00; 2.43 4.62 21.03; -1.02 2.17 21.03; -1.41 6.38 21.03; -0.22 2.67 19.57; -1.37 5.44 19.57; 1.60 5.05 19.57; 0.00 4.39 19.56; 1.37 1.99 19.58; 4.83 4.40 19.58; 5.19 0.20 19.58; 4.05 3.90 18.12; 5.15 1.12 18.12; 2.20 1.57 18.12; 3.80 2.20 18.01; 2.47 4.56 18.14; -1.08 2.16 18.14; -1.39 6.44 18.14; -0.41 2.72 16.63; -1.24 5.58 16.63; 1.65 4.87 16.63; 0.00 4.39 16.77; 1.26 2.05 16.76; 4.94 4.46 16.76; 5.19 0.07 16.76; 2.53 4.39 6.00; -2.53 4.39 6.73; 3.80 2.20 7.49; 2.53 4.39 8.48; -2.53 4.39 9.42; 3.80 2.20 10.31; 2.54 4.39 11.25; 5.06 4.38 12.16; 3.80 2.20 13.12; 2.47 4.43 14.05; 4.88 4.33 14.87; 2.53 0.00 6.00; 5.07 0.00 6.73; 0.00 4.39 7.49; 2.53 0.00 8.48; 5.06 0.00 9.42; 0.00 4.39 10.34; 2.53 0.01 11.25; 5.06 0.02 12.16; 0.00 4.39 13.12; -1.27 6.51 14.05; 5.11 0.20 14.87; -1.27 2.20 6.00; 1.27 2.20 6.73; 0.00 0.00 7.49; -1.27 2.20 8.48; 1.26 2.20 9.42; 0.00 0.00 10.33; -1.27 2.19 11.25; 1.28 2.19 12.16; 0.00 0.00 13.15; -1.20 2.23 14.05; 1.41 2.06 14.87"}, "run_times": ["structure search with the learned potential PET-MAD and D3 (138 atoms): 358 s on 16 vCPUs (Intel Xeon).", "r²SCAN+rVV10 relaxation of the stack in our DFT code (138 atoms): 130 s on 16 vCPUs (AMD EPYC).", "r²SCAN+rVV10 gating of the stack with frozen ions in our DFT code (138 atoms): 221 s on 16 vCPUs (AMD EPYC).", "r²SCAN+rVV10 gating of the stack with relaxed ions in our DFT code (138 atoms): 791 s on 16 vCPUs (AMD EPYC).", "r²SCAN+rVV10 dielectric response of the bulk crystal in our DFT code (14 atoms): 41 s on 16 vCPUs (AMD EPYC)."]}